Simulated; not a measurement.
{"formula": "NaMn(CO3)2", "space_group": "P-1", "property": "relaxed structure and formation energy", "method": {"name": "r²SCAN+U (U = 1.7 eV on Mn)", "program": "dft", "known_error": "On oxides and halides with a U in our tests, it missed measured formation enthalpies by 0.03 eV per atom and volumes by 1% on average. Its competing phases and elements may have used any of our builds. Put on one zero, their energies agreed within 0.13 meV per atom in nine of ten, but about one magnetic run in fifty ended in another state."}, "notes": ["A learned potential took the relaxation's first steps, and DFT finished it. No distortion of lower symmetry was looked for, except any that an order of spins or orbitals brings, so the crystal may be unstable against one.", "The hull is built from a list of measured and predicted phases of these elements, in the same method. Most of those were relaxed by a learned potential and then loosely by DFT, which in a few left the potential's cell as it was.", "The energies of the metals with a U, and of O₂, F₂ and Cl₂, each have a shift that is fitted to measured formation enthalpies.", "A label such as O1 counts that element's sites, in the structure's order.", "The formation energy is relative to bcc Na, Mn's fitted energy, graphite and O₂'s fitted energy.", "Its gap is called direct or indirect in the zone of the magnetic cell, which is twice as large as the crystal's primitive cell and folds its bands.", "In our tests on oxides, the gap in r²SCAN with a U missed measured ones by 0.5 eV on average, and was about as often too wide as too narrow.", "r²SCAN+U can choose the wrong magnetic order, or give one to a crystal that really has none.", "With a U, an order of the d orbitals can distort a crystal far more than it really does."], "caution": "Some of these results are doubtful; see the notes after them.", "structure": {"cell": {"a": 4.626, "b": 4.785, "c": 5.907, "alpha": 91.29, "beta": 111.52, "gamma": 118.04}, "sites": [["Na", "1a", 0, 0, 0], ["Mn", "1g", 0, 0.5, 0.5], ["C", "2i", 0.4832, 0.2517, 0.7162], ["O", "2i", 0.2229, 0.2888, 0.7173], ["O", "2i", 0.2378, 0.4969, 0.2889], ["O", "2i", 0.4672, 0.9837, 0.7324]], "relaxed_in": "r²SCAN+U (U = 1.7 eV on Mn)", "before_relaxation": {"source": "a calculated one from the Alexandria database", "space_group": "R-3", "cell": {"a": 4.858, "c": 16.53}, "sites": [["Na", "3a", 0, 0, 0], ["Mn", "3b", 0, 0, 0.5], ["C", "6c", 0, 0, 0.2393], ["O", "18f", 0.0236, 0.2772, 0.2401]]}}, "values": {"formation_energy_eV_per_atom": -1.812, "energy_above_hull_meV_per_atom": 0, "band_gap_eV": 1.53, "gap_is_direct": false, "least_direct_gap_eV": 1.57, "density_g_per_cm3": 3.15, "volume_Å3_per_atom": 10.43, "magnetic_order": "antiferromagnetic", "kind_of_order_is_decided_in_this_method": true, "net_moment_μB_per_formula_unit": 0.0, "dimensions_of_bonding": 3, "is_polar": false, "nearest_neighbours_Å": {"C–O": 1.26, "Mn–O": 1.95, "Na–O": 2.35}, "neighbours": {"Na": "6 O (2 at 2.35, 2 at 2.40 and 2 at 2.41 Å) [NaO₆ octahedron, angles 82 to 98°; 2 more O at 3.14 Å]", "Mn": "6 O (4 at 1.95 and 2 at 2.21 Å) [MnO₆ octahedron, uneven bonds]", "C": "3 O (1 at 1.26 and 2 at 1.30 Å)", "O1": "1 C at 1.30 Å, 1 Mn at 1.95 Å (C–O–Mn 127°) and 1 Na at 2.41 Å", "O2": "1 C at 1.30 Å, 1 Mn at 1.95 Å (C–O–Mn 125°) and 1 Na at 2.40 Å", "O3": "1 C at 1.26 Å, 1 Mn at 2.21 Å and 1 Na at 2.35 Å"}, "shortest_distances_of_other_pairs_Å": {"Na–Mn": 3.76}, "lowest_mixture_of_other_formulas": [{"formula": "NaMn3(CO3)4", "space_group": "R32", "share_of_atoms": 0.4, "formation_energy_eV_per_atom": -1.815, "structure_is_from": "Alexandria"}, {"formula": "Na2C2O5", "space_group": "P-1", "share_of_atoms": 0.36, "formation_energy_eV_per_atom": -1.802, "structure_is_from": "our own calculations"}, {"formula": "CO2", "space_group": "Pa-3", "share_of_atoms": 0.12, "formation_energy_eV_per_atom": -1.463, "structure_is_from": "the Materials Project"}, {"formula": "MnO2", "space_group": "P4_2/mnm", "share_of_atoms": 0.12, "formation_energy_eV_per_atom": -1.836, "structure_is_from": "the Materials Project"}], "energy_above_that_mixture_meV_per_atom": -42}, "notes_on_the_results": {"notes": ["The crystal's relaxation began in space group R-3 with 10 atoms in the primitive cell, and didn't keep that symmetry.", "Through its 6 O, Na shares corners with 6 Mn and 6 C. Through its 6 O, Mn shares corners with 6 Na and 6 C. Through its 3 O, C shares corners with 3 Na and 3 Mn.", "No other structure of this formula was found to lie lower.", "The relaxed crystal is itself among the listed phases, one built by analogy with a form of LiMnC₂O₆.", "Occupations of the d shells' natural orbitals, out of 1 for each spin, with U = 1.7 eV on Mn: Mn, majority 1.00, 0.99 × 2, 0.98, 0.46 and minority 0.23, 0.14, 0.07, 0.06, 0.04.", "The electrons with a U may settle in several states, and this is the lowest that a search found in this cell. The orbitals with a U have less symmetry than the starting structure, and the atoms were free to follow."]}, "run_times": {"relaxation_and_ground_state": ["The learned potential PET-OMat, first guess at the structure, which DFT may not use (10 atoms): 9 s on 4 vCPUs (AMD EPYC).", "r²SCAN+U single point (10 atoms, 98 k-points, spin-polarised): 21 s on 4 vCPUs (Intel Xeon).", "r²SCAN+U search for the lowest filling of the orbitals, 3 runs (spin-polarised, light settings): from 14 s (10 atoms, 36 k-points) to 79 s (10 atoms, 25 k-points) on 4 vCPUs (Intel Xeon), summing to 2.0 min.", "r²SCAN+U single point, 18 runs (spin-polarised): from 12 s (10 atoms, 60 k-points, light settings) to 36 s (10 atoms, 98 k-points) on 4 vCPUs (Intel Xeon), summing to 5.9 min.", "r²SCAN+U single point, 7 runs (spin-polarised): from 8 s (20 atoms, 36 k-points, light settings) to 29 s (10 atoms, 384 k-points) on 16 vCPUs (Intel Xeon), summing to 1.8 min.", "r²SCAN+U relaxation, 2 runs (10 atoms, spin-polarised): 19 s (100 k-points, 12 steps) and 53 s (196 k-points, 17 steps) on 16 vCPUs (Intel Xeon).", "r²SCAN+U single point with band energies, 3 runs (20 atoms, 192 k-points, spin-polarised): from 22 s (bands at 15 k-points) to 37 s (bands at 188 k-points) on 16 vCPUs (Intel Xeon), summing to 88 s.", "Together these used 1.7 vCPU-hours."]}}